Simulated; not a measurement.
{"formula": "Sr2Ag3Al4Sn", "space_group": "P-4m2", "property": "electric field gradients and quadrupole couplings", "method": {"name": "r²SCAN", "program": "dft", "known_error": "In our tests on 74 crystals, 83 quadrupole couplings of various elements lay typically 10% from the measured ones, and within 25% four times in five, though small ones can be far off."}, "notes": ["The gradients are for atoms at rest. Vzz is the tensor's principal value of largest size. A coupling is the size of eQVzz/h, for the isotope's tabulated quadrupole moment Q (Stone, IAEA, INDC(NDS)-0833, 2021). A site's number counts its element's sites in the structure's order.", "Spin–orbit coupling is left out, which can move the gradients at and beside Sn. In our tests it moved some heavy elements' by next to nothing, and Bi's in Bi₂Se₃ by over half."], "caution": "Some of these results are doubtful; see the notes after them.", "structure": {"cell": {"a": 4.465, "c": 11.343}, "sites": [["Sr", "2g", 0, 0.5, 0.2567], ["Ag", "1a", 0, 0, 0], ["Ag", "2g", 0, 0.5, 0.6276], ["Al", "1c", 0.5, 0.5, 0.5], ["Al", "1d", 0, 0, 0.5], ["Al", "2g", 0, 0.5, 0.8553], ["Sn", "1b", 0.5, 0.5, 0]], "relaxed_in": "r²SCAN", "starting_structure": "a calculated one from the Alexandria database"}, "values": {"sites": {"Sr": {"Vzz_1e21_V_per_m2": 3.15, "asymmetry": 0.62, "isotope": "87Sr", "quadrupole_coupling_size_MHz": 23.3, "highest_NQR_line_MHz": 3.75}, "Ag1": {"Vzz_1e21_V_per_m2": -4.94, "asymmetry": 0.0}, "Ag2": {"Vzz_1e21_V_per_m2": -1.58, "asymmetry": 0.53}, "Al1": {"Vzz_1e21_V_per_m2": -0.96, "asymmetry": 0.0, "Vzz_axis": "along c", "isotope": "27Al", "quadrupole_coupling_size_MHz": 3.4, "highest_NQR_line_MHz": 1.02}, "Al2": {"Vzz_1e21_V_per_m2": -0.64, "asymmetry": 0.0, "Vzz_axis": "along c", "isotope": "27Al", "quadrupole_coupling_size_MHz": 2.28, "highest_NQR_line_MHz": 0.684}, "Al3": {"Vzz_1e21_V_per_m2": -0.79, "asymmetry": 0.6, "Vzz_axis": "along c (towards a neighbouring Ag)", "isotope": "27Al", "quadrupole_coupling_size_MHz": 2.81, "highest_NQR_line_MHz": 0.794}, "Sn": {"Vzz_1e21_V_per_m2": -10.2, "asymmetry": 0.0}}}, "ground_state": {"method": "r²SCAN", "program": "dft", "energy_above_hull_meV_per_atom": 69, "magnetic_order": "none"}, "notes_on_the_results": {"notes": ["By Löwdin's projections, Al1's p orbital along the axis of Vzz holds 0.88 electrons, and the two across it 0.75 each on average; Al2's p orbital along the axis of Vzz holds 0.86 electrons, and the two across it 0.75 each on average; Al3's p orbital along the axis of Vzz holds 0.80 electrons, and the two across it 0.77 each on average. These counts move charge from anions to cations, so they compare only between sites with like neighbours, and to about 0.03 electron. In our tests an imbalance of under 0.2 electron followed the gradient poorly.", "At Sr, Ag1, Ag2 and Sn, a coarser mesh of k-points may change the gradient by up to a quarter, or by 0.04 × 10²¹ V/m² where it is small."]}, "run_times": {"this_property": ["r²SCAN single point with electric field gradients (10 atoms, 1,620 k-points): 10 s on 16 vCPUs (AMD EPYC).", "r²SCAN single point with electric field gradients (10 atoms, 784 k-points): 41 s on 4 vCPUs (AMD EPYC).", "r²SCAN single point (10 atoms, 384 k-points): 36 s on 4 vCPUs (AMD EPYC).", "Together these used 7.8 vCPU-minutes."]}}